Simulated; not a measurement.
{"formula": "ZnSnSbAs", "space_group": "Cc", "property": "point defect", "of": {"defect": "Zn vacancy"}, "method": {"name": "r²SCAN+rVV10 supercell at one k-point, searched from several starting structures in PBEsol, corrected for its size, and set against HSE06's band edges", "program": "VASP 6.6.1, with our DFT code for the band edges and the permittivity, and pydefect 0.10.1 for the correction"}, "notes": ["At a charge of 0 or above, the vacancy's holes can bond the anions around it in many ways. So further starting structures brought those anions together, or moved one towards the empty site. The most promising new structures, if any, were also relaxed in r²SCAN+rVV10, and count where it finds them clearly lower. A still lower one isn't ruled out.", "The remaining notes are on the crystal's structure and ground state.", "The ground state's two gaps alone don't show whether spin–orbit coupling has inverted the bands.", "With spin–orbit coupling a gap in r²SCAN+rVV10 is usually too narrow, unless the bands are inverted, so it needn't be nearer the real one than the gap without."], "caution": "Some of these results are doubtful; see the notes after them.", "structure": {"cell": {"a": 8.575, "b": 8.574, "c": 7.418, "beta": 125.18}, "sites": [["Zn", "4a", 0, 0.1393, 0], ["Sn", "4a", 0.025, 0.3851, 0.5], ["Sb", "4a", 0.1249, 0.1114, 0.7507], ["As", "4a", 0.1498, 0.3632, 0.2494]], "relaxed_in": "r²SCAN+rVV10", "starting_structure": "a calculated one from the Open Quantum Materials Database"}, "values": {"host_band_gap_eV": 0.51, "stable_charges": [0, -2], "further_charges_may_be_stable": true, "transition_levels": [{"charges": "0/-2", "above_valence_band_eV": 0.08, "below_conduction_band_eV": 0.43}], "formation_energy_with_fermi_level_at_valence_band_top_eV": {"+2": 2.54, "+1": 2.0, "0": 1.63, "-2": 1.79}, "formation_energy_with_fermi_level_in_mid_gap_eV": 1.28, "growth_for_these_energies": {"favours_the_defect": "most", "chemical_potentials_from_elements_at_0_K_eV": {"Zn": -0.32}, "in_equilibrium_with": ["the phases into which the crystal would decompose, in its place", "elemental Sb", "solid ZnSnSb₂ from the Materials Project", "solid SnSb from the Materials Project"]}, "opposite_growth": {"chemical_potentials_from_elements_at_0_K_eV": {"Zn": 0.0}, "in_equilibrium_with": ["the phases into which the crystal would decompose, in its place", "elemental Zn"], "adds_to_formation_energy_eV": 0.31}}, "ground_state": {"method": "r²SCAN+rVV10", "program": "our DFT code", "energy_above_hull_meV_per_atom": 12, "magnetic_order": "none"}, "notes_on_the_results": {"notes": ["Charges from +2 to −2 were calculated, in a supercell of 48 atoms whose images lie 11.3 Å apart. There, at one mean-value k-point, away from Γ, VASP relaxed 30 defect structures with PBEsol, and then, with r²SCAN+rVV10, the best at each charge that the defect held. A relaxation stops, often at its first step in the second functional, once it is predicted to gain under 4 meV more in the first or 8 meV in the second, and that gain is counted. One that runs out of steps may have up to 50 meV left. The size correction (after Kumagai and Oba) uses a static permittivity of 14.4 to 17.0 by axis, from our DFT code's perturbation theory with r²SCAN. That functional gives this crystal a direct gap of only 0.19 eV, so the permittivity is a rough one, from a coarse k-mesh that avoids the points of high symmetry.", "Aligned by the mean electrostatic potential, HSE06's valence-band top lies 0.14 eV below r²SCAN+rVV10's, and its conduction-band bottom 0.20 eV above r²SCAN+rVV10's, whose gap is 0.17 eV with the supercell's settings. These values leave out spin–orbit coupling, which narrows the ground state's gap by 0.11 eV. Unless it is said below, a deep level stays put while those edges move, so its depth changes by that edge's shift.", "The level (0/−2) takes more than one electron at once, but there the charge −1 lies 0.02 eV higher by a hydrogen-like estimate, so near that a negative U isn't shown. No positive state was found to be stable in the gap (though the crossing (+1/0) lies only 0.37 eV inside the valence band).", "At a charge of −2, its 2 nearest As (at first 2.46 Å away) move about 0.2 Å inwards, and its 2 nearest Sb (at first 2.63 Å away) move about 0.4 Å inwards. At a charge of 0, one Sb atom nearby moves 1.9 Å towards the site, and then has 2 As at 2.73 to 2.80 Å and 1 Sb at 2.93 Å.", "These energies put the crystal 12 meV per atom above its competing phases of other formulas, which is within the functional's error, so it is taken as level with them, which narrows the chemical potentials' range or fixes them.", "At a charge of +2 and +1, where it isn't stable, the last carriers may be the band's own, which only so small a cell holds near the defect. Only the nearest neighbours are listed, so longer bonds may be left out.", "The remaining notes are on the crystal's structure and ground state.", "In r²SCAN+rVV10, a gap as narrow as this crystal's is often half the real one, or less."], "on_the_method": {"known_error": "This sort of defect wasn't checked systematically, but donors' levels deeper than 0.1 eV were 0.4 eV from measured ones on average, and anion vacancies' 0.6 eV; formation energies were 0.5 eV off for Schottky and Frenkel pairs, nearly all in halides, and a like calculation of neutral oxygen vacancies was 0.8 eV off."}}, "run_times": {"this_property": ["Our DFT code, r²SCAN single point, 2 runs (8 atoms): 11 s (45 k-points) and 29 s (180 k-points) on 4 vCPUs (AMD EPYC).", "Our DFT code, r²SCAN single point with band energies (8 atoms, 5×5×5 k-mesh, bands at 194 k-points): 17 s on 16 vCPUs (AMD EPYC).", "Our DFT code, r²SCAN single point with band energies, 2 runs (8 atoms, 5×5×5 k-mesh): 19 s (bands at 5 k-points) and 26 s (bands at 20 k-points) on 4 vCPUs (AMD EPYC).", "Our DFT code, HSE06 single point with band energies, 2 runs (8 atoms, 75 k-points): 2.2 min (bands at 3 k-points) and 3.0 min (bands at 5 k-points) on 16 vCPUs (AMD EPYC).", "Our DFT code, r²SCAN single point with band energies (8 atoms, 75 k-points, bands at 4 k-points): 13 s on 4 vCPUs (AMD EPYC).", "Our DFT code, r²SCAN DFPT permittivity and Born charges with their ground state (8 atoms, 36 k-points): 1.9 min on 16 vCPUs (AMD EPYC).", "Our DFT code, r²SCAN DFPT Γ-point phonons with their ground state (8 atoms, 36 k-points): 28 s on 16 vCPUs (AMD EPYC).", "pydefect, finite-size charge corrections, 21 runs: 1 to 3 s each on 4 vCPUs, summing to 43 s.", "Its runs, timed or not, include those on the perfect crystal, and any on an element, but not those behind its hull of competing phases."]}}